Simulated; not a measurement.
{"formula": "C7H9ClO3", "space_group": "P2_1", "property": "effective masses", "method": {"name": "r²SCAN+rVV10 without spin–orbit coupling or phonons, as the bare bands' conductivity masses, averaged over each edge's carriers at 300 K", "program": "The DFT code and BoltzTraP2 26.3.1"}, "notes": ["A carrier's mass is the harmonic mean over directions.", "The distance to the next band is the least at one k-point, among the states within 0.1 eV of the edge.", "A density-of-states mass gives the effective density of states at 300 K, and can lie under the conductivity mass where a band isn't parabolic.", "Values are capped at 50 mₑ. A heavier mass is only rough, and the interpolation's noise can make it far too light.", "Coordinates of k are in the reciprocal axes of the conventional cell.", "The remaining notes are on the crystal's structure and ground state.", "In a crystal of molecules, the gap in r²SCAN+rVV10 was typically 35 to 45% narrower than by G₀W₀ in our tests."], "values": {"electron_mass_mₑ": 12, "electron_masses_by_direction_mₑ": {"along b": 4.3, "along a": "over 50", "normal to the ab plane": "over 50"}, "electron_density_of_states_mass_mₑ": 13, "effective_density_of_conduction_states_at_300_K_per_cm3": 1.2e+21, "conduction_bottom_at": "zone-boundary point k = (0.5, 0.5, −0.5)", "distance_to_the_next_conduction_band_eV": 0.0, "hole_mass_mₑ": 36, "hole_masses_by_direction_mₑ": {"along b": 14, "at 10° from [101]": "over 50", "along [10−1]": "over 50"}, "hole_density_of_states_mass_mₑ": 14, "effective_density_of_valence_states_at_300_K_per_cm3": 1.3e+21, "valence_top_at": "near k = (0, 0.26, 0)", "distance_to_the_next_valence_band_eV": 0.0}, "structure": {"cell": {"a": 11.803, "b": 4.642, "c": 13.915, "beta": 93.35}, "sites": [["C", "2a", -0.0043, 0, 0.212], ["C", "2a", 0.0381, 0.8737, 0.3065], ["C", "2a", 0.0387, 0.8321, 0.1265], ["C", "2a", 0.1239, 0.6844, 0.3181], ["C", "2a", 0.1631, 0.7434, 0.1414], ["C", "2a", 0.1846, 0.5867, 0.2361], ["C", "2a", 0.2049, 0.5766, 0.0563], ["C", "2a", 0.2582, 0.0464, 0.6779], ["C", "2a", 0.3023, 0.072, 0.7774], ["C", "2a", 0.3175, 0.1496, 0.606], ["C", "2a", 0.4074, 0.2522, 0.7974], ["C", "2a", 0.4318, 0.2933, 0.6208], ["C", "2a", 0.4624, 0.2015, 0.8971], ["C", "2a", 0.4884, 0.1993, 0.7172], ["H", "2a", 0.0273, 0.2214, 0.2087], ["H", "2a", 0.0288, 0.9716, 0.0628], ["H", "2a", 0.1057, 0.1327, 0.8797], ["H", "2a", 0.1548, 0.6873, 0.8147], ["H", "2a", 0.1508, 0.599, 0.3882], ["H", "2a", 0.1552, 0.3805, 0.0436], ["H", "2a", 0.1765, 0.9435, 0.6642], ["H", "2a", 0.1975, 0.7081, 0.9914], ["H", "2a", 0.2115, 0.9455, 0.1507], ["H", "2a", 0.2936, 0.5153, 0.0697], ["H", "2a", 0.3793, 0.4776, 0.7906], ["H", "2a", 0.4018, 0.2374, 0.952], ["H", "2a", 0.418, 0.5272, 0.6242], ["H", "2a", 0.4015, 0.384, 0.2803], ["H", "2a", 0.4349, 0.8299, 0.2697], ["H", "2a", 0.4929, -0.0199, 0.904], ["H", "2a", 0.4955, 0.9025, 0.4954], ["H", "2a", 0.4659, 0.8476, 0.0896], ["O", "2a", 0.0275, 0.0789, 0.889], ["O", "2a", 0.1239, 0.4986, 0.795], ["O", "2a", 0.2547, 0.9527, 0.8433], ["O", "2a", 0.2538, 0.3883, 0.2456], ["O", "2a", 0.4836, 0.4026, 0.2862], ["O", "2a", 0.5037, 0.2298, 0.5462], ["Cl", "2a", 0.0286, 0.4972, 0.5948], ["Cl", "2a", 0.2639, 0.1295, 0.4887]], "relaxed_in": "r²SCAN+rVV10", "starting_structure": "a measured one from the Crystallography Open Database"}, "ground_state": {"method": "r²SCAN+rVV10", "program": "dft", "energy_above_hull_meV_per_atom": 236, "magnetic_order": "none"}, "notes_on_the_results": {"notes": ["Electrons, whose edge lies at the zone-boundary point k = (0.5, 0.5, −0.5): 4.27 mₑ along b, 160 along a and 1400 normal to the ab plane, with a harmonic mean of 12.4. Their density-of-states mass, with all bands and valleys, is 13.4 mₑ. Two bands meet at the edge, to within 5 meV.", "Holes, whose edge lies at a point near k = (0, 0.26, 0): 13.5 mₑ along b, 140 at 10° from [101] and 370 along [10−1], with a harmonic mean of 35.7. Their density-of-states mass, with all bands and valleys, is 14.0 mₑ. At the edge's own wavevector, the next band lies 0.17 eV lower. Among the states within 0.1 eV of the edge, that vertical distance falls to zero.", "The remaining notes are on the crystal's structure and ground state.", "Its volume ends 9% smaller than in the measured structure from which it began. The calculation leaves out thermal and zero-point expansion."], "on_the_method": {"known_error": "We have no test on crystals of molecules or on bands as narrow as its electrons' and holes', whose masses depend strongly on the functional, and whose real carriers often hop as small polarons."}}, "run_times": {"this_property": ["r²SCAN+rVV10 single point with band energies, 5 runs (80 atoms, 12 k-points): from 17 s (bands at 28 k-points) to 11 min (bands at 320 k-points) on 16 vCPUs, summing to 22 min.", "BoltzTraP2, band interpolation and Boltzmann transport (80 atoms, 12 bands, 165 irreducible k-points): 3 s on 4 vCPUs (AMD EPYC).", "Together these used 5.8 vCPU-hours."]}}